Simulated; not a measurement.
{"formula": "Nb3Co8Al", "space_group": "R3m", "property": "magnetic ground state among collinear orders", "method": {"name": "r²SCAN", "program": "dft", "known_error": "On metals of V to Ni other than oxides and halides in our tests, it told rightly whether a magnet has a net moment or is an antiferromagnet in 82 of 96, made strong magnets' net moments 14% too large on average, and gave moments to 13 of 22 that have no magnetic order. Its competing phases and elements may have used any of our builds. Put on one zero, their energies agreed within 0.13 meV per atom in nine of ten, but about one magnetic run in fifty ended in another state."}, "notes": ["The moments are spins alone, and a site's is that within a sphere whose radius is about 0.4 of its atom's shortest bond.", "A label such as Nb1 counts that element's sites, in the structure's order.", "Moments that are too large can reverse the polarisation's sign, as they do in iron.", "r²SCAN puts the magnetic metals Cr, Fe and Co too low in energy beside many of their compounds, so one that has been made can seem unstable, most of all where that element is among its competing phases.", "In our tests r²SCAN made most magnetic metals' net moments too large, a few by over half. A weak moment can be several times too large, and even a large one may not be real."], "caution": "Some of these results are doubtful; see the notes after them.", "values": {"magnetic_order": "ferromagnetic", "kind_of_order_is_decided_in_this_method": true, "net_moment_μB_per_formula_unit": 13.01, "magnetisation_T": 0.99, "site_moments_μB": {"Nb1": -0.14, "Nb2": 0.38, "Nb3": 0.17, "Co1": 1.68, "Co2": 1.66, "Co3": 1.6, "Co4": 1.76}, "spin_polarisation_at_fermi_level_percent": -40, "list_of_orders": [{"order": "parallel spins", "energy_meV_per_magnetic_atom": 0}, {"order": "spins opposed in all of the Co1–Co3 pairs at 2.36 Å, none of the Co1–Co4 pairs at 2.37 Å, none of the Co2–Co4 pairs at 2.39 Å and none of the Co2–Co3 pairs at 2.41 Å", "energy_meV_per_magnetic_atom": 20}, {"order": "spins opposed in none of the Co1–Co3 pairs at 2.36 Å, all of the Co1–Co4 pairs at 2.37 Å, none of the Co2–Co4 pairs at 2.39 Å and none of the Co2–Co3 pairs at 2.41 Å", "energy_meV_per_magnetic_atom": 31}]}, "structure": {"cell": {"a": 4.772, "c": 23.302}, "sites": [["Nb", "3a", 0, 0, 0], ["Nb", "3a", 0, 0, 0.1236], ["Nb", "3a", 0, 0, 0.4984], ["Co", "3a", 0, 0, 0.3116], ["Co", "3a", 0, 0, 0.8119], ["Co", "9b", 0.1677, 0.8323, 0.3936], ["Co", "9b", 0.1655, 0.8345, 0.8959], ["Al", "3a", 0, 0, 0.6241]], "relaxed_in": "r²SCAN", "starting_structure": "a calculated one from the Materials Project"}, "ground_state": {"method": "r²SCAN", "program": "dft", "energy_above_hull_meV_per_atom": 83}, "notes_on_the_results": {"notes": ["By their coarse meshes of k-points, the list's energies can be several meV off.", "The polarisation is averaged over about 0.1 eV, and is negative since it favours the minority spin.", "This is the lowest state found from 21 collinear starts. The list's distances and energies, per Co, are from rougher runs with fewer k-points, on the structure relaxed from parallel spins. With the two compared states relaxed and with the full k-points, the best other state lies 12.2 meV per Co higher. The best other state turns over less often than the simplest orders do, as with two layers up and two down, or unevenly, as with one spin in four. Against parallel spins, the lowest of the simplest lies at +39 meV per Co with the full k-points. The list leaves out further states, from +36 up."]}}